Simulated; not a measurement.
{"formula": "Cs2Er2NpS6", "space_group": "C2/m", "property": "electric field gradients and quadrupole couplings", "method": {"name": "r²SCAN+rVV10", "program": "our DFT code", "known_error": "In our tests on 74 crystals, none a known magnet or with a U, 83 quadrupole couplings lay typically 10% from the measured ones, but small ones can be far off, and in four salts with nearly degenerate d orbitals Fe's Mössbauer splittings were mostly 1.6 to 3 times too large."}, "notes": ["The gradients are for atoms at rest. Vzz is the tensor's principal value of largest size. A coupling is the size of eQVzz/h, for the isotope's tabulated quadrupole moment Q (Stone, IAEA, INDC(NDS)-0833, 2021). A site's number counts its element's sites in the structure's order.", "Spin–orbit coupling is left out, which can move the gradients at and beside Np. In our tests it moved some heavy elements' by next to nothing, and Bi's in Bi₂Se₃ by over half.", "The gradients are those of the magnetic state, whose order, uneven filling of the orbitals or slight distortion can give a site a gradient or an asymmetry that the structure's symmetry forbids. Where it makes a site's atoms differ, the largest is given. An NQR line leaves out the hyperfine field of that order, which would split it.", "Any hyperfine field from the 4f moments of Er is left out.", "The remaining notes are on the crystal's structure and ground state.", "Er is calculated as trivalent, with its 4f electrons held in the core, so their moment and levels are left out. Its PAW file is pslibrary's, regenerated with an added f projector that was set by agreement with VASP.", "A partly filled 5f shell has several states in r²SCAN, and a calculation can end in one that is up to 0.1 eV per atom above the lowest, with another gap and another ranking of the magnetic orders.", "The ground state's moments on neptunium are the spins alone, without the orbital moments that spin–orbit coupling brings. The real moments on neptunium, and their order, may be quite different, or they may vanish.", "r²SCAN puts the filled 5f levels of neptunium too high and the empty ones too low, so the real gap may be much wider than r²SCAN's.", "With spin–orbit coupling a gap in r²SCAN+rVV10 is usually too narrow, so it needn't be nearer the real one than the gap without.", "The ground state's values with spin–orbit coupling are our DFT code's without it, plus the changes that VASP finds in r²SCAN, since our DFT code can't add it with our PAW files that hold 4f electrons in the core.", "r²SCAN+rVV10 can choose the wrong magnetic order, or give one to a crystal that really has none."], "caution": "The crystal's structure or ground state is in some doubt; see the notes after the results.", "structure": {"cell": {"a": 6.881, "b": 11.929, "c": 8.496, "beta": 105.98}, "sites": [["Cs", "4g", 0, 0.1682, 0], ["Er", "4h", 0, 0.3335, 0.5], ["Np", "2c", 0, 0, 0.5], ["S", "4i", 0.271, 0, 0.3223], ["S", "8j", 0.2259, 0.166, 0.6778]], "relaxed_in": "r²SCAN+rVV10", "starting_structure": "a calculated one from the Alexandria database"}, "values": {"sites": {"Cs": {"Vzz_1e21_V_per_m2": -13.7, "asymmetry": 0.04, "isotope": "133Cs", "quadrupole_coupling_size_MHz": 1.14, "highest_NQR_line_MHz": 0.244}, "Er": {"Vzz_1e21_V_per_m2": null}, "Np": {"Vzz_1e21_V_per_m2": null}, "S1": {"Vzz_1e21_V_per_m2": 0.27, "asymmetry": 0.38, "Vzz_axis": "along b", "isotope": "33S", "quadrupole_coupling_size_MHz": 0.445, "highest_NQR_line_MHz": 0.228}, "S2": {"Vzz_1e21_V_per_m2": -0.28, "asymmetry": 0.77, "Vzz_axis": "at 83° to its shortest bond (to Np)", "isotope": "33S", "quadrupole_coupling_size_MHz": 0.466, "highest_NQR_line_MHz": 0.255}}}, "ground_state": {"method": "r²SCAN+rVV10", "program": "our DFT code", "energy_above_hull_meV_per_atom": 0, "magnetic_order_without_4f_moments": "antiferromagnetic", "kind_of_order_is_decided_in_this_method": false}, "notes_on_the_results": {"notes": ["In 10²¹ V/m², Vzz comes out as +4.86 (asymmetry 0.11) at Er. That isn't given as a value, since the 4f electrons are frozen as a round shell, which leaves out their own gradient.", "In 10²¹ V/m², Vzz comes out as +15.8 (asymmetry 0.07) at Np. That isn't given as a value, since the f shell may be partly filled, and this calculation can't be relied on for which of its orbitals are filled.", "By Löwdin's projections, S1's p orbital along the axis of Vzz holds 1.58 electrons, and the two across it 1.56 each on average; S2's p orbital along the axis of Vzz holds 1.59 electrons, and the two across it 1.56 each on average. These counts move charge from anions to cations, so they compare only between sites with like neighbours, and to about 0.03 electron. In our tests an imbalance of under 0.2 electron followed the gradient poorly.", "The remaining notes are on the crystal's structure and ground state.", "The magnetic order is undecided, since the lowest states are too close to rank with confidence.", "The gap depends on the order: in r²SCAN+rVV10 and on the same k-points, another state, with a net moment of 3.0 μB per formula unit, has a gap that is 0.12 eV narrower.", "The ground state's band edges weren't searched for again with spin–orbit coupling, so its gap with that may be too wide."]}, "run_times": {"this_property": ["Our DFT code, r²SCAN+rVV10 single point with electric field gradients (22 atoms, 72 k-points, spin-polarised): 8.0 min on 16 vCPUs (Intel Xeon).", "Our DFT code, r²SCAN+rVV10 single point (22 atoms, 72 k-points, spin-polarised): 2.8 min on 16 vCPUs (Intel Xeon).", "Together these used 2.9 vCPU-hours."]}}